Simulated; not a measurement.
{"formula": "Ag2InF6", "space_group": "P4_2/mnm", "property": "magnetic ground state among collinear orders", "method": {"name": "r²SCAN", "program": "dft", "known_error": "On oxides and halides that come out as metals without a U in our tests, it told rightly whether a magnet has a net moment or is an antiferromagnet in 25 of 44, and gave moments to 32 of 38 that have no magnetic order. Its competing phases and elements may have used one too. Put on one zero, their energies agreed within 0.13 meV per atom in nine of ten, but about one magnetic run in fifty ended in another state."}, "notes": ["The moments are spins alone, and a site's is that within a sphere whose radius is about 0.4 of its atom's shortest bond.", "A label such as F1 counts that element's sites, in the structure's order.", "Without a U, r²SCAN can turn an insulating oxide or halide with moments into a metal.", "r²SCAN can give a metal moments that are too large, or that the real one lacks, and can choose the wrong order."], "caution": "Some of these results are doubtful; see the notes after them.", "structure": {"cell": {"a": 5.043, "c": 10.711}, "sites": [["Ag", "4e", 0, 0, 0.3343], ["In", "2a", 0, 0, 0], ["F", "4f", 0.2874, 0.2874, 0], ["F", "8j", 0.308, 0.308, 0.3498]], "relaxed_in": "r²SCAN", "starting_structure": "a calculated one from the Alexandria database"}, "values": {"magnetic_order": "ferromagnetic", "kind_of_order_is_decided_in_this_method": true, "net_moment_μB_per_formula_unit": 1.0, "magnetisation_T": 0.086, "site_moments_μB": {"Ag": 0.33, "F1": 0.03, "F2": 0.06}, "spin_polarisation_at_fermi_level_percent": -100, "whole_band_gap_of_the_insulating_spin_eV": 2.59, "list_of_orders": [{"order": "parallel spins", "energy_meV_per_magnetic_atom": 0}, {"order": "spins opposed in none of the Ag–Ag pairs at 3.55 Å, 1/4 at 4.00 Å and none at 7.16 Å", "energy_meV_per_magnetic_atom": 9.6}, {"order": "spins opposed in all of the Ag–Ag pairs at 3.55 Å, none at 4.00 Å and all at 7.16 Å", "energy_meV_per_magnetic_atom": 10.9}, {"order": "spins opposed in all of the Ag–Ag pairs at 3.55 Å, half at 4.00 Å and all at 7.16 Å", "energy_meV_per_magnetic_atom": 15.7}]}, "ground_state": {"method": "r²SCAN", "program": "dft", "energy_above_hull_meV_per_atom": 27}, "notes_on_the_results": {"notes": ["By their coarse meshes of k-points, the list's energies can be several meV off.", "The polarisation is averaged over about 0.1 eV, and is negative since it favours the minority spin.", "This is the lowest state found from 12 collinear starts. The list's distances and energies, per Ag, are from rougher runs with fewer k-points, on the structure relaxed from parallel spins. With the full k-points, and relaxed only where that promised a gain, the best other state lies 6.2 meV per Ag higher. The list leaves out further states, from +18.3 up.", "It is a half-metal, with its gap in the majority spin."]}}